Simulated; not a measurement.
{"formula": "LaRuAsF", "space_group": "P4/nmm", "property": "optical response and colour of a metal", "method": {"name": "r²SCAN", "program": "dft", "known_error": "In our tests on 21 metals, its reflectance near 633 nm missed the measured one by 4 percentage points in the median, but by 19 to 28 in copper, TiN and AuAl₂, and in an earlier test by 38 in VN."}, "notes": ["The spectrum is that of independent particles, without local fields or spin–orbit coupling. The free electrons' damping isn't calculated, but taken as 0.1 eV. The transitions between bands are smeared by 0.1 eV, and their lifetimes, which would smooth peaks and dips, are left out.", "A reflectance is a flat surface's at normal incidence, and the colour is that of its mirror reflection in daylight. They and ε are means over polarisations. The film is free-standing and has that mean ε, and the sunlight is AM1.5G. The sphere is far smaller than the wavelength, and a value for a range is a mean over photon energy.", "These are the figures of the magnetic order that is given, and can change much with that order. The plasma energy and colour can be far off if the moments are false. r²SCAN misplaces the f levels of La, so the transitions from or to them are unreliable.", "The lowest plasmon is taken as the first energy at which ε₁ rises through zero with an ε₂ under 2, or under 5 if that zero is sharp. The strongest peak of energy loss can lie far higher. Over 8 eV ε₁ often grazes zero, so the plasmon can be many eV wide, and another zero could have counted. Its energy hasn't been tested against measurement."], "caution": "The crystal's structure or ground state is in some doubt; see the notes after the results.", "structure": {"origin_choice": 2, "cell": {"a": 4.162, "c": 8.281}, "sites": [["La", "2c", 0.25, 0.25, 0.3124], ["Ru", "2a", 0.75, 0.25, 0], ["As", "2c", 0.25, 0.25, 0.8456], ["F", "2b", 0.75, 0.25, 0.5]], "relaxed_in": "r²SCAN", "starting_structure": "a calculated one from the Alexandria database"}, "values": {"unscreened_plasma_energy_of_free_electrons_eV": 2.37, "least_unscreened_plasma_energy_over_polarisations_eV": 1.2, "polarisation_of_plasmon_and_onset": "across c", "lowest_plasmon_eV": 13.1, "interband_onset_eV": null, "reflectance_percent": {"450 nm": 39, "550 nm": 48, "633 nm": 47, "650 nm": 47}, "permittivity_at_633_nm": {"ε1": 11, "ε2": 18}, "interband_ε2": {"0.5 eV": 0.8, "0.75 eV": 5.5, "1 eV": 6.2, "1.25 eV": 7.2, "1.5 eV": 11, "2 eV": 18, "3 eV": 6.7, "5 eV": 8.6}, "colour_CIELAB": {"L*": 74, "a*": -2, "b*": 9, "C*": 9}, "sunlight_absorbed_by_an_opaque_piece_percent": 59, "daylight_through_a_10_nm_film_percent": 27, "width_of_hyperbolic_range_eV": 0.13, "absorption_of_a_small_sphere_in_water_um2_per_um3": {"400 to 700 nm": 16, "700 to 1350 nm": 3.4}, "mean_interband_ε2_from_800_to_2500_nm": 6.5}, "ground_state": {"method": "r²SCAN", "program": "dft", "energy_above_hull_meV_per_atom": 37, "magnetic_order": "ferromagnetic", "kind_of_order_is_decided_in_this_method": false}, "notes_on_the_results": {"notes": ["The free electrons' plasma energy is 2.37 eV (2.8 across c and 1.2 along c). The plasmon is given for light polarised across c, where the crystal conducts best. That polarisation's ε₁ first rises through zero at 0.58 eV, but with an ε₂ of 6.3 that is too damped to count as a plasmon. The lowest zero that is sharp, or has little loss, is the plasmon at 13.10 eV. By axis, the lowest plasmons are: none under 8 eV (a zero at 0.58 eV is too damped) across c and 7.39 eV (a zero at 0.33 eV is too damped) along c.", "Up to 8 eV, the mean ε₂ of the transitions between bands has local peaks of 19 at 2.1 eV, 9.1 at 4.0 eV and 8.9 at 5.5 eV. For light polarised across c, the ε₂ of the transitions between bands is already over 1 at 0.3 eV, the lowest energy that is looked at, so no onset is given. But it falls under 1 higher up. Counting only energies below 5 eV, it stays there longest from 0.32 eV, and that stretch ends at 0.51 eV. A clear window, in which it stays under 1 just above the plasmon, is looked for only where the plasmon lies under 5 eV.", "At 633 nm, depending on the polarisation, it reflects 48% across c and 43% along c, a contrast of 5 points.", "Between 0.5 and 5 eV, a small sphere of it in water absorbs with its most prominent peak at 4.22 eV, where its cross-section for each volume is 47 μm² per μm³ and ε is −1.0 + 5.9i for the polarisation that absorbs most. The sphere's plasmon needs ε₁ near −3.5 and a small ε₂.", "From 0.39 eV to 0.52 eV the crystal is hyperbolic: ε₁ is negative for one polarisation and positive for another, and in both larger in size than ε₂. The loss matters least at 0.43 eV, where ε is −21 + 9.6i across c and 5.5 + 2.5i along c. Its lower end is set by the positive ε₁, and just beyond it ε is 3.2 + 3.4i along c. Its upper end is set by the negative ε₁, and just beyond it ε is −5.3 + 6.3i across c.", "The remaining notes are on the crystal's structure and ground state.", "The magnetic order is undecided, since the lowest states are too close to rank with confidence. DFT often gives a metal weak moments that the real one lacks, so this one's may not be real."]}, "run_times": {"this_property": ["r²SCAN single point with independent-particle optics (8 atoms, 576 k-points, 127 bands, k·p interpolation between the k-points, spin-polarised): 2.8 min on 4 vCPUs (AMD EPYC)."]}}